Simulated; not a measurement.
{"formula": "Pd5PtAs", "space_group": "P4/mmm", "property": "Bader charges", "method": {"name": "r²SCAN, with Bader's analysis of the density", "program": "our DFT code", "known_error": "In our tests on over 100 crystals, our DFT code's and VASP's mean charges of an element differed by 0.01 e in the median, and by about 0.3 e at most, in perchlorates, where our DFT code's match a calculation with all the electrons."}, "notes": ["Sites are numbered by element in the order of the structure's list, and are given only where an element's atoms differ by 0.05 e or more.", "A Bader charge is not an oxidation state: in a salt it's usually smaller, and in an alloy it also counts how the atoms share the space.", "Our own script averages the atoms' charges, and gives any maximum of the density on a bond between two like atoms of a non-metal or metalloid to those atoms.", "Electrons between the atoms, as in an electride, count as an atom's unless the density has a maximum there.", "The values leave out spin–orbit coupling."], "structure": {"cell": {"a": 3.946, "c": 7.032}, "sites": [["Pd", "1a", 0, 0, 0], ["Pd", "4i", 0, 0.5, 0.2869], ["Pt", "1c", 0.5, 0.5, 0], ["As", "1d", 0.5, 0.5, 0.5]], "relaxed_in": "r²SCAN", "starting_structure": "a calculated one from the Alexandria database"}, "values": {"mean_charges_e": {"Pd": 0.0, "Pt": -0.31, "As": 0.29}, "charges_of_unlike_sites_e": {"Pd1": 0.05, "Pd2": -0.01}, "mean_basin_volumes_Å3": {"Pd": 15.6, "Pt": 17.7, "As": 13.6}}, "ground_state": {"method": "r²SCAN", "program": "our DFT code", "energy_above_hull_meV_per_atom": 17, "magnetic_order": "none"}, "run_times": {"this_property": ["Our DFT code, r²SCAN single point with Bader charges (7 atoms, 810 k-points): 21 s on 4 vCPUs (AMD EPYC)."]}}